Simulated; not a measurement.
{"material": "amorphous Nb₅₇Bi₃₃Ti₁₀ oxide", "family": "optical oxide films and glasses", "design": {"base": "Nb", "second": "Ti", "second_percent": 10, "third": "Bi", "third_percent": 33, "fourth": null, "fourth_percent": 0}, "nominal_atomic_percent": {"Bi": 10.58, "Nb": 18.27, "O": 67.95, "Ti": 3.21}, "method": "One cell of this glass, which learned potentials quenched from the melt and DFT then relaxed. One cell's values scatter about the glass's. Springs kept the hot anions from pairing. So fast a quench leaves more disorder than a real glass has, and the composition may really crystallise or unmix. VASP then calculated the cells in r²SCAN+rVV10 at one k-point, without spin. A cell counts as relaxed if no force is over 0.15 eV/Å. A learned potential proposes how the ions follow a strain or a field, and directions in which it slides are pinned. That can leave one cell's modulus a fifth too high. The moduli are Voigt's averages, an upper bound. Neighbours are counted within 1.32 times the cation's usual distance to its three nearest anions, and their means are over the cations. The mean bond length averages each kind of bond's median. The formation energy is from the elements' crystals and molecules, whose runs had their own cutoff and k-meshes, with no correction. The electrons' responses are plain r²SCAN's. The spectrum is of independent electrons on a finer mesh, with the empty bands raised by HSE06's shift. Tauc's line is fitted where α is 30,000 to 200,000 per cm, and no gap is given where it ends well below the cells' lowest transitions. The index is at 633 nm, from ε∞ in a finite field, with that spectrum's dispersion.", "check_against_measurements": {"summary": "Against measurements on dense films and bulk glasses of oxides and oxynitrides, this method's mean error, and its root-mean-square error in a change, were: density 1% low and 5% (45 cases); Young's modulus 18% low and 21% (29 cases); index 1% high and 3% (34 cases); dielectric constant κ 3% low and 37% (76 cases); Tauc gap 13% low and 23% (31 cases, and 1 with no value). Over amorphous materials of all sorts, they were 1% high and 2% for 50 bond lengths, and 1% high and 13% for 53 coordination numbers. No formation energy or thermal conductivity was compared.", "properties": {"density": {"bar": "met", "least_change_taken_as_resolved": "12%"}, "Young's modulus": {"bar": "missed, with an error in a change of 21% (23% among films), against a bar of 11% and 64% for predicting no change", "least_change_taken_as_resolved": "26%"}, "refractive index": {"bar": "missed, with an error in a change of 4.1% among films, against a bar of 3.5% and 19% for predicting no change", "least_change_taken_as_resolved": "7%"}, "dielectric constant κ": {"bar": "missed, with an error in a change of 37% (45% among films), against a bar of 15% and 90% for predicting no change", "least_change_taken_as_resolved": "57%"}, "Tauc gap": {"bar": "missed, with an error in a change of 23%, against a bar of 9% and 39% for predicting no change", "least_change_taken_as_resolved": "26%"}, "mean bond length": {"bar": "missed, with an error in a change of 2.7% among films, against a bar of 2% and 22% for predicting no change", "least_change_taken_as_resolved": "4%"}, "mean coordination number": {"bar": "missed, with an error in a change of 13% (15% among films), against a bar of 10% and 69% for predicting no change", "least_change_taken_as_resolved": "17%"}}}, "atoms_in_the_cell": {"Bi": 11, "Nb": 17, "O": 65, "Ti": 3}, "density_g_per_cm3": 5.961, "youngs_modulus_gpa": 71.557, "mean_coordination": 5.613, "mean_bond_length_angstrom": 2.082, "formation_energy_ev_per_atom": -2.477, "bulk_modulus_gpa": 62.517, "shear_modulus_gpa": 27.328, "failures": [], "structure_from_the_learned_potential": {"cubic_cell_side_angstrom": 11.273, "positions_angstrom": {"Bi": [[3.021, 5.687, 5.401], [2.651, 9.324, 5.091], [6.336, 6.61, 2.768], [3.433, 6.154, 10.153], [6.017, 3.835, 7.278], [0.084, 4.148, 2.96], [4.167, 10.844, 8.212], [0.137, 8.139, 10.411], [4.474, 2.129, 1.008], [8.881, 10.299, 10.512], [9.989, 1.334, 5.087]], "Nb": [[2.235, 10.765, 11.038], [7.509, 2.654, 10.215], [2.258, 2.6, 6.223], [11.098, 6.67, 7.191], [2.365, 7.035, 2.307], [8.713, 5.085, 5.135], [5.749, 7.889, 7.454], [10.846, 4.822, 10.301], [5.229, 3.3, 4.016], [7.847, 0.467, 7.668], [5.811, 8.986, 10.945], [7.463, 6.306, 10.562], [7.782, 9.636, 4.761], [10.729, 1.899, 8.907], [7.543, 1.004, 2.134], [2.602, 2.951, 9.105], [10.037, 7.809, 3.69]], "O": [[1.04, 2.155, 2.739], [11.128, 4.584, 0.798], [8.239, 0.127, 5.777], [8.657, 1.634, 3.44], [2.926, 0.338, 1.575], [6.958, 7.01, 8.471], [10.128, 8.831, 2.155], [2.53, 4.243, 7.797], [7.09, 4.531, 9.89], [3.913, 3.422, 5.654], [3.452, 6.316, 0.996], [6.727, 10.531, 10.571], [7.05, 10.697, 3.501], [3.584, 4.041, 10.335], [7.69, 8.254, 10.886], [0.997, 10.763, 3.431], [0.905, 7.475, 1.262], [0.657, 8.04, 3.78], [10.844, 8.095, 8.297], [1.205, 3.752, 5.302], [1.896, 9.296, 9.883], [1.774, 5.453, 3.196], [1.072, 6.202, 10.086], [1.038, 2.022, 7.696], [5.787, 2.095, 10.471], [6.149, 2.769, 2.431], [7.916, 7.942, 3.699], [3.779, 2.182, 3.322], [4.051, 10.047, 11.204], [3.63, 1.897, 7.855], [8.63, 1.038, 9.598], [6.702, 8.747, 6.03], [9.667, 3.514, 5.077], [7.739, 4.979, 6.685], [9.439, 6.134, 10.327], [10.907, 5.126, 8.112], [9.657, 9.378, 4.869], [4.714, 5.051, 3.695], [4.712, 6.496, 6.848], [4.082, 9.343, 6.685], [2.21, 1.009, 5.246], [11.207, 0.414, 9.73], [9.706, 1.51, 7.3], [5.549, 6.947, 10.732], [2.638, 9.058, 2.036], [1.498, 6.95, 6.441], [9.839, 5.945, 3.415], [6.409, 2.868, 5.411], [7.266, 2.405, 8.165], [8.347, 10.126, 8.303], [7.321, 5.074, 3.923], [3.988, 10.452, 3.835], [5.565, 0.407, 1.65], [0.813, 3.212, 9.868], [8.004, 2.32, 0.707], [5.107, 8.89, 9.022], [6.019, 0.116, 7.5], [3.371, 7.519, 4.062], [2.641, 1.121, 10.239], [9.627, 3.343, 9.822], [9.786, 6.687, 5.778], [8.576, 11.09, 1.267], [0.605, 10.421, 0.69], [7.429, 5.882, 1.088], [5.556, 8.872, 1.604]], "Ti": [[4.33, 10.232, 2.094], [0.689, 9.448, 2.267], [2.21, 1.015, 3.29]]}}, "structure_relaxed_by_dft": {"cubic_cell_side_angstrom": 11.214, "positions_angstrom": {"Bi": [[2.974, 5.642, 5.355], [2.548, 9.258, 5.07], [6.199, 6.61, 2.724], [3.444, 6.186, 10.058], [5.938, 3.731, 7.259], [0.023, 4.099, 2.972], [4.188, 10.783, 8.104], [0.134, 8.101, 10.371], [4.405, 2.146, 0.906], [8.804, 10.157, 10.556], [10.046, 1.293, 5.049]], "Nb": [[2.056, 10.833, 10.888], [7.554, 2.617, 10.172], [2.291, 2.58, 6.197], [11.002, 6.674, 7.124], [2.322, 6.976, 2.285], [8.598, 5.026, 5.125], [5.699, 7.808, 7.398], [10.833, 4.822, 10.242], [5.221, 3.313, 3.958], [7.911, 0.414, 7.66], [5.682, 8.989, 10.866], [7.44, 6.304, 10.518], [7.716, 9.603, 4.751], [10.762, 1.865, 8.926], [7.437, 0.987, 2.18], [2.687, 2.986, 9.055], [9.911, 7.743, 3.608]], "O": [[1.021, 2.119, 2.819], [11.096, 4.538, 0.799], [8.298, 0.113, 5.769], [8.655, 1.543, 3.43], [2.805, 0.375, 1.488], [6.885, 6.965, 8.504], [10.035, 8.743, 2.059], [2.574, 4.294, 7.757], [7.15, 4.497, 9.892], [3.928, 3.475, 5.623], [3.429, 6.281, 0.979], [6.66, 10.494, 10.416], [6.86, 10.71, 3.603], [3.672, 4.074, 10.279], [7.626, 8.245, 10.909], [0.942, 10.7, 3.458], [0.864, 7.401, 1.236], [0.606, 7.98, 3.747], [10.735, 8.082, 8.236], [1.202, 3.736, 5.308], [1.878, 9.304, 9.789], [1.72, 5.408, 3.192], [1.114, 6.179, 10.019], [1.126, 2.009, 7.693], [5.804, 2.094, 10.411], [6.145, 2.735, 2.398], [7.812, 7.955, 3.625], [3.771, 2.173, 3.323], [3.962, 10.011, 11.112], [3.724, 1.958, 7.768], [8.77, 1.001, 9.572], [6.754, 8.629, 6.047], [9.596, 3.473, 5.042], [7.681, 4.914, 6.698], [9.43, 6.15, 10.316], [10.853, 5.135, 8.073], [9.597, 9.328, 4.778], [4.592, 5.03, 3.578], [4.736, 6.378, 6.776], [4.11, 9.226, 6.587], [2.201, 0.98, 5.258], [0.295, 0.475, 9.811], [9.8, 1.429, 7.298], [5.51, 6.961, 10.73], [2.546, 9.013, 2.008], [1.47, 6.979, 6.399], [9.69, 5.876, 3.358], [6.365, 2.81, 5.376], [7.292, 2.322, 8.149], [8.383, 10.01, 8.293], [7.153, 5.048, 3.95], [3.781, 10.497, 3.756], [5.466, 0.406, 1.603], [0.868, 3.231, 9.799], [8.029, 2.227, 0.712], [4.99, 8.812, 8.955], [6.074, 0.044, 7.41], [3.331, 7.516, 4.004], [2.817, 1.233, 10.192], [9.634, 3.318, 9.754], [9.679, 6.634, 5.708], [8.34, 10.898, 1.323], [0.511, 10.322, 0.664], [7.357, 5.844, 1.098], [5.451, 8.85, 1.606]], "Ti": [[4.217, 10.2, 2.017], [0.652, 9.401, 2.272], [2.245, 0.98, 3.297]]}}, "run_times": ["melt and quench on the learned potential PET-MAD-S 1.6 (with VASP's single points, to correct its pressure), 6 runs (96 to 103 atoms): 5,542 to 8,088 s each on 4 vCPUs (AMD EPYC).", "r²SCAN+rVV10 relaxation in VASP, 6 runs (96 to 103 atoms): 737 to 7,111 s each on 16 vCPUs (AMD EPYC, Intel Xeon).", "r²SCAN response to a field in VASP, 4 runs (97 to 103 atoms): 2,073 to 4,106 s each on 16 vCPUs (AMD EPYC).", "r²SCAN response to a field in VASP (again, by damped steps, as the Born charges had missed their sum rule), 4 runs (97 to 103 atoms): 4,421 to 7,419 s each on 16 vCPUs (AMD EPYC).", "r²SCAN+rVV10 force constants in VASP, 4 runs (97 to 103 atoms): 700 to 1,201 s each on 16 vCPUs (AMD EPYC, Intel Xeon).", "r²SCAN+rVV10 elastic constants in VASP, 6 runs (96 to 103 atoms): 1,288 to 2,700 s each on 16 vCPUs (AMD EPYC).", "HSE06 levels in VASP, 4 runs (97 to 103 atoms): 309 to 400 s each on 16 vCPUs (AMD EPYC, Intel Xeon).", "r²SCAN optical spectrum in VASP, 4 runs (97 to 103 atoms): 932 to 1,220 s each on 16 vCPUs (AMD EPYC)."]}